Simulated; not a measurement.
{"formula": "PbAcCu2F8", "space_group": "I-4", "property": "electric field gradients and quadrupole couplings", "method": {"name": "r²SCAN+U (U = 3 eV on Cu)", "program": "dft", "known_error": "In our tests on 74 crystals, none a known magnet or with a U, 83 quadrupole couplings lay typically 10% from the measured ones, but small ones can be far off, and in four salts with nearly degenerate d orbitals Fe's Mössbauer splittings were mostly 1.6 to 3 times too large."}, "notes": ["The gradients are for atoms at rest. Vzz is the tensor's principal value of largest size. A coupling is the size of eQVzz/h, for the isotope's tabulated quadrupole moment Q (Stone, IAEA, INDC(NDS)-0833, 2021). A site's number counts its element's sites in the structure's order.", "Spin–orbit coupling is left out, which can move the gradients at and beside Pb. In our tests it moved some heavy elements' by next to nothing, and Bi's in Bi₂Se₃ by over half.", "We haven't compared a gradient at Pb and Ac with measurement, so the known error doesn't cover it.", "The gradients are those of the magnetic state, whose order, uneven filling of the orbitals or slight distortion can give a site a gradient or an asymmetry that the structure's symmetry forbids. Where it makes a site's atoms differ, the largest is given. An NQR line leaves out the hyperfine field of that order, which would split it.", "The remaining notes are on the crystal's structure and ground state.", "r²SCAN+U can choose the wrong magnetic order, or give one to a crystal that really has none."], "caution": "Some of these results are doubtful; see the notes after them.", "values": {"sites": {"Pb": {"Vzz_1e21_V_per_m2": -0.76, "asymmetry": 0.0}, "Cu1": {"Vzz_1e21_V_per_m2": -9.41, "asymmetry": 0.0, "Vzz_axis": "along c", "isotope": "63Cu", "quadrupole_coupling_size_MHz": 50.1, "highest_NQR_line_MHz": 25.0}, "Cu2": {"Vzz_1e21_V_per_m2": -11.4, "asymmetry": 0.0, "Vzz_axis": "along c", "isotope": "63Cu", "quadrupole_coupling_size_MHz": 60.5, "highest_NQR_line_MHz": 30.2}, "Ac": {"Vzz_1e21_V_per_m2": -11.5, "asymmetry": 0.0}, "F1": {"Vzz_1e21_V_per_m2": 6.1, "asymmetry": 0.66}, "F2": {"Vzz_1e21_V_per_m2": 6.34, "asymmetry": 0.46}}}, "structure": {"cell": {"a": 5.678, "c": 11.64}, "sites": [["Pb", "2a", 0, 0, 0], ["Cu", "2b", 0, 0, 0.5], ["Cu", "2c", 0, 0.5, 0.25], ["Ac", "2d", 0, 0.5, 0.75], ["F", "8g", 0.1485, 0.2805, 0.5745], ["F", "8g", 0.148, 0.7818, 0.181]], "relaxed_in": "r²SCAN+U (U = 3 eV on Cu)", "starting_structure": "a calculated one from the Alexandria database"}, "ground_state": {"method": "r²SCAN+U", "program": "dft", "energy_above_hull_meV_per_atom": 121, "magnetic_order": "ferromagnetic", "kind_of_order_is_decided_in_this_method": false}, "notes_on_the_results": {"notes": ["By Löwdin's projections, Cu1's d orbitals hold 9.56 electrons, and dxy + dx²−y² − (dxz + dyz)/2 − dz² is −0.39, with z along the axis of Vzz; Cu2's d orbitals hold 9.50 electrons, and dxy + dx²−y² − (dxz + dyz)/2 − dz² is −0.45, with z along the axis of Vzz. These counts move charge from anions to cations, so they compare only between sites with like neighbours, and to about 0.03 electron. A positive imbalance makes Vzz more positive, but uneven p orbitals, which aren't counted, often outweigh it.", "At Pb, Ac, F1 and F2, a coarser mesh of k-points may change the gradient by up to a quarter, or by 0.04 × 10²¹ V/m² where it is small.", "The remaining notes are on the crystal's structure and ground state.", "The lowest calculated mixture of competing phases rests on the fitted energy of Cu, with which that metal's compounds are usually off by 0.1 eV for each of its atoms, and seldom by over 0.3. Alloys and other metal-rich compounds of Cu are left out in r²SCAN+U, and one of them might lower the mixture.", "The magnetic order is undecided, since the lowest states are too close to rank with confidence.", "The Cu ions lie on a symmetry axis and, by a rough count from the net moment, may have their d level partly filled. Uniform strains that split it led to no clearly lower state, but no run started from a Jahn–Teller distortion that alternates from ion to ion. So r²SCAN+U could have missed a gap that needs such a distortion, or an order of the orbitals or charges.", "The electrons with a U may settle in several states, and this is the lowest that a search found in this cell.", "The ground state's Fermi level lies less than 0.1 eV above a gap of about 1.7 eV, with 1 electron between them for every 12 atoms, and less than 0.1 eV below a gap of about 2.9 eV, with 1 hole between them for every 12 atoms.", "The crystal comes out as a metal with its U, which suits insulators: a U favours moments, and an order of charges or orbitals that would open a gap can be missed."]}, "run_times": {"this_property": ["r²SCAN+U single point with electric field gradients, 2 runs (12 atoms, spin-polarised): 1.8 min (432 k-points) and 3.5 min (1,024 k-points) on 16 vCPUs (Intel Xeon).", "r²SCAN+U single point (12 atoms, 576 k-points, spin-polarised): 2.8 min on 16 vCPUs (Intel Xeon).", "Together these used 2.1 vCPU-hours."]}}